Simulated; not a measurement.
{"title": "H₂O breaking the Si–Si back bond of (*Si)₂(*SiH)Si(OH), on Si(100)-(2×1), with one H on each dimer atom", "sort": "cleavage of a back bond", "process": "chemical etching, by neutral molecules or atoms in a vacuum, with no ions, light or solvent", "equation": "(*Si)₂(*SiH)Si(OH) + H₂O(g) → (*Si)(*SiH)Si(OH)₂ + *SiH", "notation": "A star marks an atom that is bound to the rest of the solid, a dot a dangling bond, and (g) one molecule or atom in the gas.", "surface": "Si(100)-(2×1), with one H on each dimer atom. On the reacting Si atom, OH took the place of H.", "molecules": ["H₂O, water"], "series": [{"series": "A molecule breaks one of a surface atom's bonds (the proton's relay: none; the surface: Si(100)-(2×1), with one H on each dimer atom; the site: 1; the bond: to *Si (a back bond); the atom's end groups: (OH); the atom's bonds to the solid: 3)", "what_changes": "the etchant", "here": "H₂O"}, {"series": "A molecule breaks one of a surface atom's bonds (the etchant: H₂O; the surface: Si(100)-(2×1), with one H on each dimer atom; the site: 1; the bond: to *Si (a back bond); the atom's end groups: (OH); the atom's bonds to the solid: 3)", "what_changes": "the proton's relay", "here": "none"}, {"series": "A molecule breaks one of a surface atom's bonds (the etchant: H₂O; the proton's relay: none; the surface: Si(100)-(2×1), with one H on each dimer atom; the site: 1; the atom's end groups: (OH); the atom's bonds to the solid: 3; the kind of bond: one to the solid)", "what_changes": "the bond", "here": "to *Si (a back bond)"}, {"series": "A molecule breaks one of a surface atom's bonds (the etchant: H₂O; the proton's relay: none; the surface: Si(100)-(2×1), with one H on each dimer atom; the site: 1; the bond: to *Si (a back bond); the atom's bonds to the solid: 3)", "what_changes": "the atom's end groups", "here": "(OH)"}, {"series": "A molecule breaks one of a surface atom's bonds (the etchant: H₂O; the proton's relay: none; the atom's end groups: (OH); the atom's bonds to the solid: 3; the kind of bond: one to the solid)", "what_changes": "the surface and its site, and where an atom has unlike bonds the one that breaks", "here": "Si(100)-(2×1), with one H on each dimer atom; site 1; (*Si)₂(*SiH)Si(OH); bond to *Si (a back bond)"}, {"series": "A molecule breaks one of a surface atom's bonds (the etchant: H₂O; the proton's relay: none; the surface: Si(100)-(2×1), with one H on each dimer atom; the site: 1; the atom's end groups at first: (OH); the kind of bond: one to the solid; the earlier steps' gas: H₂O)", "what_changes": "the number of earlier steps on that atom, and where an atom has unlike bonds the one that breaks", "here": "0, (*Si)₂(*SiH)Si(OH), bond to *Si (a back bond)"}], "method": {"slab": "The slab was cut from the bulk crystal, with 7 atomic layers and an H-capped back. The lowest 2 layers and their H are held. For this record DFT relaxed all but the 32 held atoms of the slab's 81 (Si₅₆H₂₄O), in a periodic cell of 10.87 by 10.87 Å at 90° (1.18 nm²) that is 25 Å high. The cell's sides and the held atoms' places were set beforehand, with our DFT code, another plane-wave PAW code.", "dft": "Plane-wave PAW DFT in VASP 6.6.1, with a cutoff of 500 eV, a 2×2 mesh of k-points shifted from Γ by 0.5 and 0.5 of a step, Gaussian smearing of 0.01 eV and a dipole correction. Each gas is one molecule in a box, at the same cutoff. The PAW datasets are VASP's H_GW, O_GW_new and Si, whose projectors are applied in real space on slabs. Structures were converged on r²SCAN+rVV10's own forces, to 0.03 eV/Å unless a doubt says otherwise, by our optimiser, in which a learned potential only chooses the next point. Each energy is then a single point from a fresh start, with its total moment held at a whole number. Where a closed shell on a slab had orbitals that polarise easily, or a narrow gap, a start with opposed moments was tried too, and a triplet if that won, if the gap was narrow or, in r²SCAN+rVV10, if one atom had filled and empty levels close together. A molecule with a small gap was tried at other total moments. Other methods began from r²SCAN+rVV10's moments, and on a slab kept an open shell's total. The lowest state is given, and that search can miss a lower one. The values in HSE06-D3(BJ), rev-vdW-DF2 and RPBE are such single points on r²SCAN+rVV10's structures, and not those methods' own minima or saddles. RPBE has no dispersion term, so can put a state that dispersion binds, as it does a large adsorbed molecule, far too high. Short launches in RPBE start each run, seed its spins, and print the charges of r²SCAN+rVV10's orbitals, which they then hold still. Their energies and forces, of which VASP can warn, aren't used. HSE06's exact exchange is on VASP's coarser grid (PRECFOCK = Fast), which by an estimate puts about 1% of such cases off by 0.02 to 0.05 eV, or over 10% of a small value.", "search": "Paths were searched with the potential PET-MAD (PET-MAD-S 1.6, learned from r²SCAN without spin), with D3(BJ) added. From 2 choices of reacting atoms it relaxed 108 poses with the bonds half made, tried to climb from 14 of them to saddles, and drove the bonds from 10 other starts, and found 24 paths, repeats included. 3 of the lowest paths were then tried in DFT. The record gives one that runs downhill from the gas if there is one, and otherwise the lowest, preferring those without side reactions. Each saddle has a negative curvature in DFT, and was followed down on both sides. A lower path, or another reaction altogether, may exist. Any barrier between the gas and the path's start wasn't searched for in DFT. Beside those counts, a second search from 36 new starts, with another learned potential, offered DFT one further path. The lowest product was also sought by a second search, from new starts.", "clusters": "A value “on a cluster” is the slab's in HSE06-D3(BJ), plus the named method's less HSE06-D3(BJ)'s on H18O2Si9, which is cut from each structure around the reacting atoms, with H on its 12 cut bonds. A gas is its own cluster. Those runs are PySCF's, all-electron and scalar-relativistic (X2C), with density fitting and no counterpoise correction. The functionals are in x2c-TZVPPall with added diffuse functions, and the VV10 and rVV10 terms are evaluated on densities that were converged without them. Whatever the cluster leaves out, such as most of a molecule's binding by dispersion, stays the hybrid's. As a test of the cut, the change from r²SCAN+rVV10 to HSE06-D3(BJ) in the barrier differs by 0.03 eV between cluster and slab, or 2% of that value. In six steps of deposition, ωB97M-V's values on a cluster lay a mean 0.07 eV (6%) from its values on the whole slab in our DFT code, mostly binding more, and 0.19 eV (25%) for one adsorption.", "zero_point_terms": "They are harmonic, from the vibrations of 14 atoms at and around the reacting bonds, with all the others held. DFT's are from central differences of 0.03 Å, which soften the turning of an X–H, so that a free H₂'s or HF's reads up to about 200i cm⁻¹. "}, "known_errors": ["Where 17 saddles from the same search were set against experiments, mostly for small molecules on silicon and metals, r²SCAN+rVV10's energy from the gas was off by 0.38 eV on average (70% of their mean size), and too low in 16. Against seven measured activation energies of eliminations from silanes, halodisilanes and germanes in the gas, r²SCAN+rVV10 with zero-point terms was off by 0.18 eV on average (8%), and missed our mark on the changes between like reactions (0.28 eV off, or about 100% of their mean size). On those molecules ωB97M-V (7%) and CCSD(T) (5%) met our marks. The highest step of one atom's removal didn't predict the measured activation energies of eight whole etches of Si and SiO₂, and missed our mark. Three of those, all by halogens or their atoms, had a stage for which no path to a stable product was found, and the other five were off by 0.8 eV on average (about 80%). These checks, and any counts of repeated searches, are from calculations in our DFT code, another code. The quickest 26 of 28 steps that were searched afresh in both codes had the same sort of outcome, though in one a search found only a part of the path. Their r²SCAN+rVV10 barriers and other energies differed by a mean 0.018 eV (under 2%), and by at most 0.05 eV but for two reaction energies (0.13 and 0.28 eV), whose searches probably found different products. The other 2 weren't compared.", "In a random 44 steps with a whole barrier, a harder search from another seed moved that by a mean 0.04 eV (3%), and lowered no highest saddle by over 0.05 eV, but in two it found only a barrier 0.3 or 0.5 eV (5 or 48%) higher. Of eight with a partial or stray path, it lowered one by 1.05 eV (75% of those barriers' mean). Of 11 with no barrier, it gave a saddle in one. ", "Energies are electronic ones, extrapolated to no smearing, with no zero-point, thermal or entropy terms and no spin–orbit coupling. They hold for this slab and coverage, and the slab's size wasn't varied for this case."], "doubts": ["This is the flat monohydride, whereas a wafer that was last cleaned in HF is rougher and richer in H."], "reacting_bonds": {"mechanism_searched": "The reacting Si atom gains OH, and the Si atom from which it parts gains H.", "site_and_mechanism": "directly", "bonds_to_form": ["Si49–O82", "Si48–H83"], "bonds_to_break": ["O82–H83", "Si49–Si48"]}, "outcome": "One saddle was found on the path.", "values": [{"quantity": "barrier", "definition": "The energy of the saddle less that of the adsorbed complex. The path itself starts 0.09 eV above the latter, and no barrier between those two was calculated.", "eV": {"r²SCAN+rVV10": 1.61, "HSE06-D3(BJ)": 1.63, "rev-vdW-DF2": 1.55, "RPBE": 1.73, "ωB97M-V on a cluster": 1.63}, "agreement": "The slab's 3 methods with dispersion span 0.08 eV, or 5% of r²SCAN+rVV10's value.", "zero_point_term_to_add_eV": {"r²SCAN+rVV10": -0.06}}, {"quantity": "saddle's energy from the gas", "definition": "The energy of the saddle less that of the reactants apart. It's negative where the saddle lies below the gas's level.", "eV": {"r²SCAN+rVV10": 1.1, "HSE06-D3(BJ)": 1.16, "rev-vdW-DF2": 1.09, "RPBE": 1.58, "ωB97M-V on a cluster": 1.18}, "agreement": "The slab's 3 methods with dispersion agree on the sign, and span 0.07 eV, or 6% of r²SCAN+rVV10's value. RPBE, without dispersion, has the same sign as r²SCAN+rVV10.", "zero_point_term_to_add_eV": {"r²SCAN+rVV10": 0.02}}, {"quantity": "reverse barrier", "definition": "The energy of the saddle less that of the path's end.", "eV": {"r²SCAN+rVV10": 1.47, "HSE06-D3(BJ)": 1.35, "rev-vdW-DF2": 1.36, "RPBE": 1.38, "ωB97M-V on a cluster": 1.57}, "agreement": "The slab's 3 methods with dispersion span 0.12 eV, or 8% of r²SCAN+rVV10's value.", "zero_point_term_to_add_eV": {"r²SCAN+rVV10": 0.0}}, {"quantity": "adsorption energy", "definition": "The energy of the adsorbed complex less that of the reactants apart. It's negative where the gas binds, before it reacts. Only places near the reacting sites were searched.", "eV": {"r²SCAN+rVV10": -0.51, "HSE06-D3(BJ)": -0.48, "rev-vdW-DF2": -0.47, "RPBE": -0.14, "ωB97M-V on a cluster": -0.45}, "agreement": "The slab's 3 methods with dispersion agree on the sign, and span 0.04 eV, or 8% of r²SCAN+rVV10's value. RPBE, without dispersion, has the same sign as r²SCAN+rVV10.", "zero_point_term_to_add_eV": {"r²SCAN+rVV10": 0.08}}, {"quantity": "reaction energy", "definition": "The energy of the path's end less that of the reactants apart. It's negative where the step releases energy. The product is the minimum in which this path ends, and may not be the lowest.", "eV": {"r²SCAN+rVV10": -0.37, "HSE06-D3(BJ)": -0.19, "rev-vdW-DF2": -0.28, "RPBE": 0.2, "ωB97M-V on a cluster": -0.39}, "agreement": "The slab's 3 methods with dispersion agree on the sign, and span 0.18 eV, or 49% of r²SCAN+rVV10's value. RPBE, without dispersion, has the opposite sign to r²SCAN+rVV10.", "zero_point_term_to_add_eV": {"r²SCAN+rVV10": 0.02}}, {"quantity": "reaction energy to the lowest product found", "definition": "The same equation's energy, to the lowest product of a separate search over sites and conformers, which a learned potential proposed and DFT relaxed. No path to that product was calculated. This case's series take this value. Its route or site: directly. In it Si41 is bonded to H83, Si37, Si34 and Si50; Si49 is bonded to O82, O80, Si52 and Si48; O82 is bonded to H84 and Si49; H83 is bonded to Si41.", "eV": {"r²SCAN+rVV10": -0.43, "HSE06-D3(BJ)": -0.24, "rev-vdW-DF2": -0.32, "RPBE": 0.16}, "agreement": "The slab's 3 methods with dispersion agree on the sign, and span 0.19 eV, or 44% of r²SCAN+rVV10's value. RPBE, without dispersion, has the opposite sign to r²SCAN+rVV10."}], "rate_constants": {"about": "log₁₀ of rates in s⁻¹ over one saddle at one site, by harmonic transition-state theory. Each takes its method's energies, and r²SCAN+rVV10's quantum vibrations of the atoms that the zero-point terms cover, with those under 50 cm⁻¹ raised to that. The spread is that of the methods with dispersion. It isn't the whole error, since tunnelling, other paths, anharmonic motion and the other atoms' entropy are left out. None is given where a barrier is too low for the theory, or from a molecule that the method binds by under 3kT. They haven't been checked against measurements, and aren't rates of growth or etching.", "tables": [{"of": "From the gas over the saddle. It's for a free site and an ideal gas at 1 Torr, and holds while adsorbed molecules mostly desorb again. None is given where they would mostly fill the site.", "rates": [{"celsius": 25, "log10_per_second": {"r²SCAN+rVV10": -16.8, "HSE06-D3(BJ)": -17.8, "rev-vdW-DF2": -16.6, "RPBE": -25.0, "ωB97M-V on a cluster": -18.2}, "spread_in_decades": 1.6}, {"celsius": 250, "log10_per_second": {"r²SCAN+rVV10": -8.9, "HSE06-D3(BJ)": -9.5, "rev-vdW-DF2": -8.8, "RPBE": -13.6, "ωB97M-V on a cluster": -9.7}, "spread_in_decades": 0.9}, {"celsius": 600, "log10_per_second": {"r²SCAN+rVV10": -4.6, "HSE06-D3(BJ)": -4.9, "rev-vdW-DF2": -4.5, "RPBE": -7.4, "ωB97M-V on a cluster": -5.1}, "spread_in_decades": 0.6}]}, {"of": "From the adsorbed complex over the saddle. The molecule can desorb instead, so this doesn't rank gases by how readily they react.", "rates": [{"celsius": 25, "log10_per_second": {"r²SCAN+rVV10": -14.7, "HSE06-D3(BJ)": -15.1, "rev-vdW-DF2": -13.8, "RPBE": null, "ωB97M-V on a cluster": -15.1}, "spread_in_decades": 1.3}, {"celsius": 250, "log10_per_second": {"r²SCAN+rVV10": -3.7, "HSE06-D3(BJ)": -3.9, "rev-vdW-DF2": -3.1, "RPBE": null, "ωB97M-V on a cluster": -3.9}, "spread_in_decades": 0.8}, {"celsius": 600, "log10_per_second": {"r²SCAN+rVV10": 2.2, "HSE06-D3(BJ)": 2.1, "rev-vdW-DF2": 2.5, "RPBE": null, "ωB97M-V on a cluster": 2.1}, "spread_in_decades": 0.4}]}, {"of": "Backwards from the path's end over the saddle.", "rates": [{"celsius": 25, "log10_per_second": {"r²SCAN+rVV10": -12.2, "HSE06-D3(BJ)": -10.3, "rev-vdW-DF2": -10.5, "RPBE": -10.8, "ωB97M-V on a cluster": -14.1}, "spread_in_decades": 3.8}, {"celsius": 250, "log10_per_second": {"r²SCAN+rVV10": -1.5, "HSE06-D3(BJ)": -0.4, "rev-vdW-DF2": -0.5, "RPBE": -0.7, "ωB97M-V on a cluster": -2.6}, "spread_in_decades": 2.2}, {"celsius": 600, "log10_per_second": {"r²SCAN+rVV10": 4.2, "HSE06-D3(BJ)": 4.8, "rev-vdW-DF2": 4.7, "RPBE": 4.6, "ωB97M-V on a cluster": 3.5}, "spread_in_decades": 1.3}]}]}, "states": {"about": "All of these are r²SCAN+rVV10's, unless a key names another method. An atom's number is its place in the cell, and a bonded neighbour is any atom within about 1.3 times the sum of the covalent radii, which at a saddle can be a mere contact. Energies count from the surface before the step, with any arriving gas far away. An imaginary wavenumber is from DFT's curvature along a direction that the optimiser's model gave, so its size is roughly a lower limit. Stiff vibrations are the harmonic ones above 1300 cm⁻¹, of the atoms around the reacting bonds alone. A slab's gap and edges are those of the whole thin slab at its k-points, surface states and underside included, so they aren't the material's own. Those points omit Γ, so they can overstate even the slab's gap, and serve only to compare states. Where a molecule has no bound empty level, its LUMO is a state of its box. The dipole is the whole cell's, and is positive where its positive end is on top. Bader's charges are left out where their basins were doubtful, and on a slab with covalent bonds between like atoms, where their signs can mislead. Hirshfeld's are on another scale, and are usually several times smaller. ", "in_order": [{"state": "the surface before the step", "is": "a minimum", "lengths_Å": {"Si49–Si48": 2.36}, "stiff_vibrations_per_cm": [2139, 2146, 3815], "bonded_neighbours_Å": {"Si48": "Si36 2.35, Si56 2.36, Si49 2.36, Si33 2.38", "Si49": "O80 1.66, Si41 2.35, Si48 2.36, Si52 2.42"}, "hirshfeld_charges_e": {"Si48": -0.01, "Si49": 0.17}, "gap_eV": {"r²SCAN+rVV10": 1.66, "HSE06-D3(BJ)": 2.09}, "band_edges_from_the_vacuum_eV": {"r²SCAN+rVV10": {"highest_filled": -5.13, "lowest_empty": -3.48}, "HSE06-D3(BJ)": {"highest_filled": -5.39, "lowest_empty": -3.3}}, "dipole_e_Å": 0.11}, {"state": "the arriving gas", "is": "a molecule of H₂O", "lengths_Å": {"O82–H83": 0.96}, "stiff_vibrations_per_cm": [1629, 3778, 3882], "bonded_neighbours_Å": {"O82": "H83 0.96, H84 0.96", "H83": "O82 0.96"}, "hirshfeld_charges_e": {"O82": -0.31, "H83": 0.15}, "homo_lumo_gap_eV": {"r²SCAN+rVV10": 7.19, "HSE06-D3(BJ)": 7.95}}, {"state": "the adsorbed complex", "is": "a minimum off the path, the lowest that was found with the gas whole, which may lie at another site", "energy_eV": -0.51, "lengths_Å": {"O82–H83": 0.96, "O82–H81": 1.75, "H84–H77": 2.02}, "stiff_vibrations_per_cm": [1591, 2126, 2157, 3434, 3716, 3823], "bonded_neighbours_Å": {"H77": "Si54 1.50", "H81": "O80 0.98", "O82": "H83 0.96, H84 0.97", "H83": "O82 0.96", "H84": "O82 0.97"}, "hirshfeld_charges_e": {"H77": -0.07, "H81": 0.11, "O82": -0.23, "H83": 0.15, "H84": 0.13}, "gap_eV": {"r²SCAN+rVV10": 1.65, "HSE06-D3(BJ)": 2.08}, "dipole_e_Å": -0.09}, {"state": "the path's start", "is": "a minimum", "energy_eV": -0.43, "lengths_Å": {"Si49–O82": 3.65, "Si48–H83": 3.51, "O82–H83": 0.96, "Si49–Si48": 2.35}}, {"state": "the saddle", "is": "a saddle", "energy_eV": 1.1, "lengths_Å": {"Si49–O82": 1.85, "Si48–H83": 2.02, "O82–H83": 1.06, "Si49–Si48": 3.1}, "angles_deg": {"H83–O82–Si49": 95, "Si48–Si49–O82": 69, "O82–H83–Si48": 151, "Si49–Si48–H83": 45}, "imaginary_wavenumber_per_cm": 236, "stiff_vibrations_per_cm": [2101, 2151, 2192, 3677, 3746], "bonded_neighbours_Å": {"Si48": "Si36 2.34, Si56 2.36, Si33 2.36", "Si49": "O80 1.67, O82 1.85, Si41 2.36, Si52 2.38", "O82": "H84 0.97, H83 1.06, Si49 1.85", "H83": "O82 1.06"}, "hirshfeld_charges_e": {"Si48": -0.09, "Si49": 0.26, "O82": -0.15, "H83": 0.08}, "gap_eV": {"r²SCAN+rVV10": 1.38, "HSE06-D3(BJ)": 1.78}, "dipole_e_Å": 0.39}, {"state": "the path's end", "is": "a minimum", "energy_eV": -0.37, "lengths_Å": {"Si49–O82": 1.66, "Si48–H83": 1.49, "O82–H83": 2.26, "Si49–Si48": 3.56}, "stiff_vibrations_per_cm": [2146, 2168, 2171, 3762, 3807], "bonded_neighbours_Å": {"Si48": "H83 1.49, Si36 2.33, Si33 2.34, Si56 2.35", "Si49": "O82 1.66, O80 1.66, Si52 2.40, Si41 2.43", "O82": "H84 0.96, Si49 1.66", "H83": "Si48 1.49"}, "hirshfeld_charges_e": {"Si48": 0.06, "Si49": 0.31, "O82": -0.29, "H83": -0.09}, "gap_eV": {"r²SCAN+rVV10": 1.77, "HSE06-D3(BJ)": 2.21}, "dipole_e_Å": 0.2}]}, "structures": {"about": "Positions in Å of the reacting groups and the atoms that hold them, with the vacuum along +z. The minima and saddles are r²SCAN+rVV10's. The slab is periodic in its plane, so two bonded atoms may be printed a cell apart.", "the path's start": "Si33 -0.01 5.44 12.49; Si36 2.72 2.72 12.24; Si41 4.15 6.72 13.70; Si48 1.43 4.01 13.73; Si49 3.23 4.92 14.92; Si52 4.94 3.22 14.93; Si56 0.52 2.19 14.93; O80 2.73 5.34 16.47; O82 -0.08 5.51 16.34; H83 -0.40 4.66 16.66; H84 0.87 5.50 16.54", "the saddle": "Si33 0.00 5.40 12.46; Si36 2.72 2.77 12.27; Si41 4.20 6.74 13.77; Si48 1.47 4.08 13.74; Si49 3.86 5.10 15.43; Si52 5.05 3.09 14.98; Si56 0.50 2.24 14.86; O80 4.76 5.49 16.79; O82 2.27 5.26 16.37; H83 1.68 4.82 15.61; H84 2.24 4.78 17.21", "the path's end": "Si33 -0.07 5.44 12.39; Si36 2.73 2.72 12.20; Si41 4.20 6.71 13.89; Si48 1.33 3.97 13.57; Si49 3.95 5.11 15.69; Si52 5.08 3.11 15.02; Si56 0.52 2.25 14.93; O80 5.04 5.52 16.88; O82 2.48 5.03 16.47; H83 2.27 4.91 14.22; H84 2.59 4.99 17.43"}, "run_times": ["relaxations with the learned potential PET-MAD and D3(BJ) (81 atoms): 51 s on 8 vCPUs (AMD EPYC).", "search for the step's paths with the learned potential PET-MAD and D3(BJ) (84 atoms): 649 s on 16 vCPUs (Intel Xeon).", "starts for a second search with the learned potential PET-MAD and D3(BJ) (84 atoms): 263 s on 8 vCPUs (AMD EPYC).", "searches for saddles and their ends with a learned potential, and not DFT (84 atoms): 134 s on one shared H100.", "single points on a second search's paths with the learned potential PET-MAD and D3(BJ) (84 atoms): 35 s on 4 vCPUs (AMD EPYC).", "search for the lowest product with the learned potential PET-MAD and D3(BJ) (84 atoms): 357 s on 16 vCPUs (AMD EPYC).", "first guesses at the step's saddles with the learned potential PET-MAD and D3(BJ) (84 atoms): 321 s on 16 vCPUs (AMD EPYC).", "relaxations with a learned potential, and not DFT (84 atoms): 35 s on one shared H100.", "checks of the proposed structures with the learned potential PET-MAD and D3(BJ) (84 atoms): 22 s on 8 vCPUs (AMD EPYC).", "single points of a molecule or a capped cluster in HSE06-D3(BJ), ωB97M-V, r²SCAN+rVV10, in a triple-zeta basis, in PySCF, 4 runs (26 to 29 atoms): 169 to 347 s each on 16 vCPUs (AMD EPYC).", "single points of a molecule or a capped cluster in HSE06-D3(BJ), ωB97M-V, r²SCAN+rVV10, in a triple-zeta basis, in PySCF (3 atoms): 12 s on 8 vCPUs (AMD EPYC)."]}